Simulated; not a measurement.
{"formula": "Si2Se3S", "space_group": "Cm", "property": "Seebeck coefficient against doping and temperature", "of": {"carriers": "electrons"}, "method": {"name": "Boltzmann equation at a constant relaxation time, on r²SCAN's bands with spin–orbit coupling and without rVV10", "program": "The DFT code and BoltzTraP2 26.3.1"}, "notes": ["BoltzTraP2 interpolated the bands from 324 k-points that symmetry leaves distinct, and misses further points near the edges by about 1 meV.", "Each mass is that of one parabolic band with as many electrons and the same conductivity or Seebeck coefficient.", "The values without an axis are for grains of all orientations side by side. In so low a symmetry the axes are the conductivity's principal ones, which are found anew at each doping and temperature.", "While one sign of carrier conducts, the coefficient depends on how the relaxation time changes with energy, and not on its length. The second set of values has scattering in proportion to the density of states, which in doped crystals missed measurements by more, nearly always falling short, and sometimes had the wrong sign.", "The highest power factor is sought among the dopings of 10¹⁷ to 10²¹ per cm³ that give the coefficient the carriers' own sign, and leave the Fermi level within 0.5 eV of the gap.", "Doping only moves the Fermi level in the static crystal's bands, which is crude at 10²¹ per cm³. Phonon drag and polarons are left out, and whether the crystal can be so doped or so heated isn't calculated.", "The remaining notes are on the crystal's structure and ground state.", "The gap in r²SCAN+rVV10 is typically 20 to 30% too narrow, by our tests."], "caution": "Some of these results are doubtful; see the notes after them.", "values": {"net_doping_per_cm3": [1e+18, 1e+19, 1e+20, 1e+21], "seebeck_coefficient_microvolt_per_K": {"300 K": [-486, -291, -117, -32], "600 K": [-576, -378, -190, -65], "900 K": [-632, -435, -243, -96]}, "seebeck_coefficient_with_scattering_by_density_of_states_microvolt_per_K": {"300 K": [-440, -247, -84, -7], "600 K": [-526, -330, -144, -16], "900 K": [-575, -377, -186, -30]}, "seebeck_coefficient_by_axis_microvolt_per_K": {"best conducting": {"300 K": [-483, -288, -114, -30], "600 K": [-572, -375, -188, -61], "900 K": [-628, -430, -239, -91]}, "second": {"300 K": [-484, -288, -113, -25], "600 K": [-569, -372, -183, -50], "900 K": [-620, -422, -229, -76]}, "third": {"300 K": [-509, -313, -135, -47], "600 K": [-607, -409, -220, -93], "900 K": [-674, -476, -283, -132]}}, "conductivity_over_relaxation_time_1e18_per_ohm_m_s": {"300 K": [0.036, 0.36, 3.5, 29], "600 K": [0.034, 0.34, 3.3, 28], "900 K": [0.032, 0.32, 3.1, 26]}, "conductivity_over_relaxation_time_by_axis_1e18_per_ohm_m_s": {"best conducting": {"300 K": [0.053, 0.53, 5.0, 39], "600 K": [0.049, 0.49, 4.7, 38], "900 K": [0.046, 0.45, 4.4, 36]}, "second": {"300 K": [0.043, 0.42, 4.0, 28], "600 K": [0.039, 0.39, 3.8, 27], "900 K": [0.035, 0.35, 3.4, 25]}, "third": {"300 K": [0.012, 0.12, 1.3, 19], "600 K": [0.014, 0.14, 1.5, 19], "900 K": [0.015, 0.15, 1.6, 19]}}, "fermi_level_above_the_conduction_band_bottom_eV": {"300 K": [-0.08, -0.02, 0.07, 0.34], "600 K": [-0.22, -0.1, 0.04, 0.33], "900 K": [-0.38, -0.2, 0.0, 0.31]}, "conductivity_mass_in_electron_masses": {"300 K": [0.79, 0.79, 0.81, 0.99], "600 K": [0.83, 0.83, 0.85, 1.0], "900 K": [0.88, 0.88, 0.9, 1.1]}, "seebeck_mass_in_electron_masses": {"300 K": [0.95, 0.95, 0.94, 1.1], "600 K": [0.95, 0.95, 0.95, 1.1], "900 K": [0.98, 0.98, 0.99, 1.1]}, "highest_power_factor_over_relaxation_time_1e10_W_per_m_K2_s": {"300 K": 4.8, "600 K": 13, "900 K": 25}, "doping_at_that_power_factor_per_cm3": {"300 K": 7e+19, "600 K": 2e+20, "900 K": 7e+20}, "seebeck_coefficient_at_that_power_factor_microvolt_per_K": {"300 K": -136, "600 K": -134, "900 K": -116}, "gap_of_these_bands_eV": 2.28}, "structure": {"cell": {"a": 11.293, "b": 5.759, "c": 5.856, "beta": 121.02}, "sites": [["Si", "4b", 0, 0.2467, 0], ["Se", "2a", 0.1249, 0, 0.3472], ["Se", "2a", 0.3727, 0, 0.0863], ["Se", "2a", 0.6225, 0, 0.9012], ["S", "2a", 0.8865, 0, 0.6876]], "relaxed_in": "r²SCAN+rVV10", "starting_structure": "a calculated one from the Open Quantum Materials Database"}, "ground_state": {"method": "r²SCAN+rVV10", "program": "dft", "energy_above_hull_meV_per_atom": 17, "magnetic_order": "none"}, "notes_on_the_results": {"notes": ["The bands have a gap of 2.28 eV, against a gap of 2.29 eV without spin–orbit coupling.", "Within 0.3 eV of their bottom, the conduction bands have minima at the zone-boundary point k = (1, 0, 0) (one valley). Here k is in the reciprocal axes of the conventional cell. Valleys with a barrier of under 15 meV between them count as one."], "on_the_method": {"known_error": "In our only tests with gaps over 1 eV in r²SCAN, on three oxides and TiCoSb, whose gaps reach 2.2 eV, it fell short of all 14 measured coefficients, typically by a third."}}, "run_times": {"this_property": ["r²SCAN single point, 2 runs (6 atoms): 9 s (60 k-points) and 13 s (245 k-points) on 4 vCPUs (AMD EPYC).", "r²SCAN single point with band energies, 2 runs (6 atoms, 60 k-points): 8 s (bands at 15 k-points) and 16 s (bands at 118 k-points) on 4 vCPUs (AMD EPYC).", "r²SCAN+SOC single point with band energies, 3 runs (6 atoms, 60 k-points): from 14 s (bands at 58 k-points) to 40 s (bands at 234 k-points) on 16 vCPUs (AMD EPYC), summing to 70 s.", "BoltzTraP2, band interpolation and Boltzmann transport (6 atoms, 12 bands, 324 irreducible k-points): 8 s on 4 vCPUs (Intel Xeon).", "BoltzTraP2, band interpolation and search for valleys (6 atoms, 12 bands, 324 irreducible k-points): 4 s on 4 vCPUs (Intel Xeon).", "Together these used 23 vCPU-minutes."]}}